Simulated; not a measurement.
{"formula": "Sr2ZnWO6", "space_group": "P2_1/c", "property": "point defect", "of": {"defect": "N on O's site", "site": ["O", "4e", 0.2666, 0.7173, 0.0273]}, "method": {"name": "HSE06 supercell at one k-point, with the atoms held where r²SCAN left them after a search in PBEsol, and corrected for its size", "program": "VASP 6.6.1, with our DFT code for the band gap and the permittivities, and pydefect 0.10.1 for the correction"}, "notes": ["In such a compound of W, HSE06's gap may be too wide as well as too narrow, and the levels' depths err with it.", "The remaining notes are on the crystal's structure and ground state.", "In a wide-gap oxide of Ti, V, Nb, Ta, Mo or W, the gap in r²SCAN is typically 0 to 15% below the measured edge of absorption, by our tests.", "With spin–orbit coupling a gap in r²SCAN is usually too narrow, so it needn't be nearer the real one than the gap without."], "caution": "Some of these results are doubtful; see the notes after them.", "structure": {"cell": {"a": 5.627, "b": 5.607, "c": 9.713, "beta": 125.35}, "sites": [["Sr", "4e", 0.2524, 0.017, 0.7495], ["Zn", "2a", 0, 0, 0], ["W", "2d", 0.5, 0, 0.5], ["O", "4e", 0.2077, 0.0063, 0.2609], ["O", "4e", 0.2666, 0.7173, 0.0273], ["O", "4e", 0.3125, 0.2373, 0.0279]], "relaxed_in": "r²SCAN", "starting_structure": "a measured one from the Crystallography Open Database"}, "values": {"host_band_gap_eV": 4.58, "stable_charges": null, "transition_levels": [{"charges": "+3/+2", "above_valence_band_eV": 1.15, "below_conduction_band_eV": 3.43}, {"charges": "+2/-1", "above_valence_band_eV": null, "below_conduction_band_eV": null}]}, "ground_state": {"method": "r²SCAN", "program": "our DFT code", "energy_above_hull_meV_per_atom": 0, "magnetic_order": "none"}, "notes_on_the_results": {"notes": ["The perfect crystal gains by a distortion that a defect or a carrier set off in another calculation, so it is probably unstable at 0 K, and these numbers are for the undistorted form.", "Charges from +3 to −1 were calculated, in a supercell of 80 atoms whose images lie 11.2 Å apart. There, at one mean-value k-point, away from Γ, VASP relaxed 18 defect structures with PBEsol, and then, with r²SCAN, the best at each charge that the defect held. A relaxation stops, often at its first step in the second functional, once it is predicted to gain under 4 meV more in the first or 8 meV in the second, and that gain is counted. One that runs out of steps may have up to 50 meV left. The size correction (after Kumagai and Oba) uses a static permittivity of 25 to 32 by axis. Of three sites it is on the one that is lowest at a charge of −1, by 0.01 and 0.02 eV in PBEsol. Its other charges were started only there, and on another site its levels may differ.", "VASP then ran HSE06 on five of the defect's structures and on the perfect cell, with the atoms held. Those are the states that were stable in r²SCAN or might become so, and the hybrid hasn't tested any other charge. The valence-band top is the perfect cell's highest level, moved by r²SCAN's step from its k-point to the true top, and the gap of 4.6 eV is HSE06's by our DFT code. These values leave out spin–orbit coupling, which narrows the ground state's gap by 0.10 eV.", "The study in r²SCAN has these doubts. The closed shell at a charge of +1 came out unstable beside a stable open one, from whose structure it wasn't started. So a lower form or spin of it may have been missed, and its energy and levels aren't settled. The hybrid ran only on its structures, so a level beside a charge of +1 isn't settled here either.", "As the Fermi level rises through the gap, the defect's charge seems to go from +3 to +2, then −1. (+3/+2) lies 1.15 eV above the valence-band top and 3.43 eV below the conduction-band bottom. (+2/−1) isn't settled, and came out 1.70 eV above the valence-band top and 2.88 eV below the conduction-band bottom. It takes more than one electron at once (negative U), and there the charge +1 lies 0.29 eV higher and 0 lies 0.25 eV higher.", "Counting from the valence-band top, the study from r²SCAN's energies, in the same gap, has (+3/+2) at 1.07 eV; (+2/−1) at 1.68 eV. Not all of that study's levels are settled.", "At a charge of −1, it has 1 W at 1.80 Å, 1 Zn at 2.01 Å and 1 Sr at 2.63 Å, where O had 1 W at 1.92 Å, 1 Zn at 2.09 Å and 1 Sr at 2.57 Å. At a charge of +2, with one unpaired electron and 57% of the atoms' spin on one N, it has 1 O at 1.36 Å, 1 W at 2.01 Å and 1 Sr at 2.46 Å, where O had 1 W at 1.92 Å, 1 Zn at 2.09 Å and 1 Sr at 2.57 Å (of which 1 Zn is now 3.35 Å away), and lies 1.4 Å off the site. At a charge of +3, it has 2 O at 1.39 to 1.54 Å, 1 W at 1.98 Å and 1 Sr at 2.72 Å, where O had 1 W at 1.92 Å, 1 Zn at 2.09 Å and 1 Sr at 2.57 Å (of which 1 Zn is now 3.44 Å away), and lies 1.5 Å off the site.", "No charge more positive than +3 was calculated, though it may reach one, so a level may be missing. Only the nearest neighbours are listed, so longer bonds may be left out."], "on_the_method": {"known_error": "Only two deep acceptors' levels were checked, which were 0.06 and 0.13 eV deeper than measured."}}, "run_times": {"this_property": ["Our DFT code, r²SCAN single point (20 atoms, 36 k-points): 8 s on 4 vCPUs (AMD EPYC 9R45).", "Our DFT code, HSE06 single point with band energies (20 atoms, 24 k-points, bands at 6 k-points): 1.9 min on 16 vCPUs (AMD EPYC).", "Our DFT code, r²SCAN single point with band energies (20 atoms, 80 k-points, bands at 4 k-points): 14 s on 4 vCPUs (AMD EPYC).", "Our DFT code, r²SCAN DFPT Γ-point phonons, permittivity and Born charges with their ground state (20 atoms, 36 k-points, further k-points of its own for the field's response): 29 s on 16 vCPUs (AMD EPYC).", "pydefect, finite-size charge corrections, 23 runs: 2 to 3 s each on 4 vCPUs, summing to 48 s.", "Its runs, timed or not, include those on the perfect crystal, and the semilocal search for the defect's structures."]}}